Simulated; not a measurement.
{"layers_of": "C6H6", "formula": "C6H6", "series": "Only the coverage changes.", "abbreviations": {"C6H6": "benzene, C6H6"}, "face": "C54-TiSi₂(131)", "about": "Part of a network of reactions for the thermal atomic layer deposition of TiSi2 on itself. The slab was cut from the crystal at rev-vdW-DF2's lattice (a = 4.805, b = 8.267, c = 8.541 Å), and is 7.5 Å thick, with its lowest 50% of atoms held and Si and Ti outermost. In rev-vdW-DF2 its surface energy is 10% above that of the lowest face that was tried, (111), at chemical potentials midway between those of the film's equilibria with its two neighbouring solids. In rev-vdW-DF2's tests of this slab with Cl, CO and an adatom, a finer k-mesh than the energies' moved an energy of adsorption by up to 0.01 eV (0.8%), a wider cell (where the site was the same) by 0.008 eV (0.5%), and more held layers by 0.01 eV (0.7%), where the percentages are of those energies' mean size. By rev-vdW-DF2's static energies this ending would take up more Si even at the film's Si-poor limit, so a lone fragment here binds to a face that would probably be partly covered. The film is taken to be this form of the crystal, though it may grow in another, or be amorphous.", "method": "Plane-wave PAW DFT in our DFT code. rev-vdW-DF2 made the structures and vibrations, from starts that learned potentials proposed, and r²SCAN+rVV10, optB88-vdW and RPBE are single points on those structures. optB88-vdW is close kin to rev-vdW-DF2, so their agreement shows little. RPBE has no dispersion, so it binds large fragments too weakly, to the slab and to each other. A star marks what is adsorbed. Energies are electronic, with no zero-point energy unless they say so. PET-MAD ran with D3 dispersion. The slab is Ti40Si80, with its lowest 60 atoms held, in a cell of 1.84 nm² by 27.5 Å, with a dipole correction. Its k-mesh is 2×2 shifted for structures and 3×3 for energies, which are extrapolated from a Gaussian smearing of 0.2 eV. Each energy had a search for lower electronic states. rev-vdW-DF2's also tested for a magnet, and the other methods have spin only where it found one. Each layer is the lowest that was found with every copy whole and touching the slab, and with no atom of the slab over about 1.8 Å from its site. It has to repeat with the cell, so an order that doesn't fit is missed. Copies may not come within bonding distance, of about 1.25 single bonds, except by metal, Si or B atoms, or as bare P. Nothing here tests a layer against breaking up, or against a compound of the film. The cell holds only a few copies, and some counts can't pack evenly in it. So where the binding jumps, and by how much, depends on the cell as well as on the ligand. ", "known_errors": ["Against 9 binding energies of H, O and small molecules on Ru, Rh and Ir, derived from measurements, the mean absolute error was 0.33 eV (29% of the mean size) in rev-vdW-DF2, 0.49 (43%) in r²SCAN+rVV10, 0.33 (29%) in optB88-vdW and 0.29 (25%) in RPBE. In rev-vdW-DF2, all of them were too strong. RPBE's error is mostly that of NH₃ and two alkanes, which it binds too weakly or not at all. In rev-vdW-DF2, 7 differences between them of over 0.2 eV (0.61 on average) were 25% off, and 100% had the right sign. So rev-vdW-DF2 missed our pass mark (0.2 eV and 25%, with differences under 50% off and 85% right in sign). Trends between faces are barely tested. No measured case had a halogen, a precursor or a large ligand, or was on Mo or a compound.", "Against the 7 densest layers seen in vacuum on Ru and Rh, the mean absolute error was 0.10 of a layer (17% of the mean size) in rev-vdW-DF2, 0.14 (23%) in r²SCAN+rVV10, 0.10 (17%) in optB88-vdW and 0.08 (14%) in RPBE. Ours end where one more molecule binds by under 30 kT, partly at assumed temperatures, and Cl's and Br's were 56% and 31% too dense in rev-vdW-DF2, though slow sticking may limit the measured ones. Against 2 measured falls of binding with coverage on Ru, the mean absolute error was 0.18 eV (41% of the mean size) in rev-vdW-DF2, 0.15 (34%) in r²SCAN+rVV10, 0.18 (40%) in optB88-vdW and 0.07 (16%) in RPBE. So rev-vdW-DF2 met our pass mark (20% in the layers, and 0.2 eV and 50% in the falls). No measured case was of a large ligand, or on Mo or a compound.", "For 42 random fragments and faces, a search twice as long from another seed differed by 0.010 eV a copy on average over 216 counts (4% of their mean change with coverage), and 0.24 at worst, where no atom of the slab had moved by over 0.8 Å. Where one had, it was 0.037 eV a copy on average over 69 counts (11% of their mean change with coverage), and 0.23 at worst.", "In 54 random cases with no spin in the narrower cells, VASP's r²SCAN+rVV10 gave the changes in a copy's mean energy with coverage within 0.011 eV of this program's on average (2.4% of their mean size), and 0.05 eV at worst."], "search": "At each count the learned potential PET-MAD began 80 to 96 relaxations, of ordered and random arrangements and of changes to the lowest. Another learned potential also ranked the lowest, with short anneals. DFT relaxed up to 5 of each count, and a lower one may exist.", "reaction": "C6H6(g) → C6H6*", "how_to_read": "A further copy's energy is the mean for those added since the row before. Structures have z from the clean slab's highest atom, and leave out H. Distances between copies leave out H.", "clean_face_in_rev-vdW-DF2": {"sides_Å": [[15.2, 0.0], [-5.85, 12.12]], "repeats_of_its_smallest_cell": 5, "work_function_eV": 4.37, "highest_atoms_Å": "Si 4.15 6.30 -2.34; Si 3.45 1.45 -2.34; Si 11.40 3.87 -2.34; Si -3.10 8.72 -2.34; Si 4.85 11.15 -2.34; Ti 6.77 7.06 -2.31; Ti 6.07 2.21 -2.31; Ti -1.17 4.63 -2.31; Ti -0.47 9.48 -2.31; Ti 7.47 11.91 -2.31; Si 1.42 5.46 -2.25; Si 0.72 0.61 -2.24; Si 8.67 3.04 -2.24; Si 9.37 7.89 -2.25; Si 2.12 10.31 -2.24; Si 3.46 8.85 -0.62; Si 2.76 4.00 -0.62; Si 10.70 6.42 -0.62; Si -3.79 11.27 -0.62; Si 10.01 1.57 -0.62; Ti 5.97 9.66 -0.63; Ti 5.27 4.81 -0.63; Ti -1.97 7.24 -0.63; Ti -1.28 12.08 -0.63; Ti 12.52 2.39 -0.63; Si 8.57 10.44 -0.55; Si 7.87 5.59 -0.55; Si 0.62 8.01 -0.55; Si 7.17 0.74 -0.55; Si -0.08 3.16 -0.55; Si 7.93 8.06 -0.04; Si 7.24 3.21 -0.04; Si -0.01 5.63 -0.04; Si 0.69 10.48 -0.04; Si 14.48 0.79 -0.04; Ti 2.65 6.50 -0.07; Ti 1.95 1.65 -0.07; Ti 9.90 4.07 -0.07; Ti 10.60 8.93 -0.07; Ti 3.35 11.35 -0.07; Si 5.33 7.25 0.00; Si 4.63 2.40 0.00; Si 12.58 4.83 0.00; Si -1.92 9.68 0.00; Si 6.03 12.10 0.00"}, "layers": [{"copies": 1, "per_nm²": 0.5, "each_further_copy_eV": {"rev-vdW-DF2": -1.47, "r²SCAN+rVV10": -1.48, "optB88-vdW": -1.43, "RPBE": -0.12, "range": "1.36 eV, 121% of their mean size (0.05 eV without RPBE)", "signs": "agree"}, "in_rev-vdW-DF2": {"copies_by_their_bonds": {"C to 1 Ti (×6)": 1}, "bonds_to_the_slab_Å": {"C–Ti": "2.42 to 2.48"}, "mean_bader_charge_e": -0.34, "work_function_eV": 4.03, "largest_move_of_a_slab_atom_Å": 0.41, "structure_Å": "C -3.59 8.04 2.35; C -4.90 7.53 2.32; C -6.00 8.40 2.33; C -5.80 9.80 2.28; C -4.49 10.32 2.32; C -3.39 9.44 2.40"}}, {"copies": 2, "per_nm²": 1.1, "each_further_copy_eV": {"rev-vdW-DF2": -1.42, "r²SCAN+rVV10": -1.42, "optB88-vdW": -1.39, "RPBE": -0.04, "range": "1.38 eV, 129% of their mean size (0.03 eV without RPBE)", "signs": "agree"}, "mean_of_all_copies_eV": {"rev-vdW-DF2": -1.45, "r²SCAN+rVV10": -1.45, "optB88-vdW": -1.41, "RPBE": -0.08}, "in_rev-vdW-DF2": {"copies_by_their_bonds": {"C to 1 Ti (×6)": 2}, "bonds_to_the_slab_Å": {"C–Ti": "2.42 to 2.48"}, "to_the_nearest_other_copy_Å": "5.09", "mean_bader_charge_e": -0.37, "work_function_eV": 3.79, "largest_move_of_a_slab_atom_Å": 0.41, "structure_Å": "C 3.83 7.04 2.39; C 3.66 5.65 2.35; C 2.36 5.10 2.32; C 1.24 5.96 2.31; C 1.42 7.36 2.27; C 2.72 7.90 2.32; C 10.92 3.20 2.35; C 9.61 2.68 2.32; C 8.50 3.56 2.33; C 8.70 4.96 2.28; C 10.02 5.48 2.32; C 11.11 4.60 2.39"}}, {"copies": 3, "per_nm²": 1.6, "each_further_copy_eV": {"rev-vdW-DF2": -0.79, "r²SCAN+rVV10": -0.84, "optB88-vdW": -0.88, "RPBE": 0.25, "range": "1.13 eV, 164% of their mean size (0.09 eV without RPBE)", "signs": "differ, but only by RPBE's"}, "mean_of_all_copies_eV": {"rev-vdW-DF2": -1.23, "r²SCAN+rVV10": -1.25, "optB88-vdW": -1.23, "RPBE": 0.03}, "in_rev-vdW-DF2": {"copies_by_their_bonds": {"C to 1 Ti (×6)": 2, "C to 1 Ti": 1}, "bonds_to_the_slab_Å": {"C–Ti": "2.42 to 2.56"}, "to_the_nearest_other_copy_Å": "3.87 to 5.12", "mean_bader_charge_e": -0.29, "work_function_eV": 3.62, "largest_move_of_a_slab_atom_Å": 0.42, "structure_Å": "C 4.37 10.49 2.35; C 3.07 9.95 2.32; C 1.95 10.82 2.32; C 2.13 12.22 2.28; C 3.44 12.75 2.32; C 4.55 11.89 2.39; C 9.17 6.41 3.33; C 8.58 7.68 3.23; C 9.35 8.78 2.84; C 10.71 8.60 2.54; C 11.30 7.32 2.63; C 10.52 6.23 3.03; C 3.14 2.21 2.40; C 2.91 0.82 2.38; C 1.59 0.33 2.36; C 0.51 1.23 2.33; C 0.74 2.63 2.25; C 2.07 3.11 2.29"}}, {"copies": 4, "per_nm²": 2.2, "each_further_copy_eV": {"rev-vdW-DF2": -0.66, "r²SCAN+rVV10": -0.74, "optB88-vdW": -0.77, "RPBE": 0.22, "range": "0.99 eV, 166% of their mean size (0.11 eV without RPBE)", "signs": "differ, but only by RPBE's"}, "mean_of_all_copies_eV": {"rev-vdW-DF2": -1.09, "r²SCAN+rVV10": -1.12, "optB88-vdW": -1.12, "RPBE": 0.08}, "in_rev-vdW-DF2": {"copies_by_their_bonds": {"C to 1 Ti (×6)": 2, "C to 1 Ti": 2}, "bonds_to_the_slab_Å": {"C–Ti": "2.42 to 2.58"}, "to_the_nearest_other_copy_Å": "3.30 to 3.55", "mean_bader_charge_e": -0.23, "work_function_eV": 3.33, "largest_move_of_a_slab_atom_Å": 0.43, "structure_Å": "C 4.37 10.53 2.35; C 3.08 9.96 2.32; C 1.94 10.80 2.31; C 2.09 12.20 2.26; C 3.39 12.77 2.29; C 4.51 11.93 2.38; C 9.70 7.36 4.50; C 8.89 8.33 3.91; C 9.42 9.18 2.94; C 10.76 9.02 2.54; C 11.57 8.04 3.12; C 11.04 7.22 4.11; C 3.14 2.32 2.40; C 2.92 0.93 2.44; C 1.60 0.44 2.44; C 0.51 1.34 2.37; C 0.74 2.72 2.23; C 2.07 3.21 2.26; C 9.24 3.00 4.74; C 8.23 3.70 4.08; C 8.54 4.49 2.97; C 9.86 4.57 2.52; C 10.88 3.87 3.19; C 10.57 3.09 4.30"}}, {"copies": 5, "per_nm²": 2.7, "each_further_copy_eV": {"rev-vdW-DF2": -0.62, "r²SCAN+rVV10": -0.71, "optB88-vdW": -0.76, "RPBE": 0.38, "range": "1.14 eV, 185% of their mean size (0.14 eV without RPBE)", "signs": "differ, but only by RPBE's"}, "mean_of_all_copies_eV": {"rev-vdW-DF2": -0.99, "r²SCAN+rVV10": -1.04, "optB88-vdW": -1.05, "RPBE": 0.14}, "in_rev-vdW-DF2": {"copies_by_their_bonds": {"C to 1 Ti": 2, "C to 1 Ti (×6)": 2, "no bond to the slab": 1}, "bonds_to_the_slab_Å": {"C–Ti": "2.41 to 2.60"}, "to_the_nearest_other_copy_Å": "3.33 to 3.47", "mean_bader_charge_e": -0.19, "work_function_eV": 3.16, "largest_move_of_a_slab_atom_Å": 0.44, "structure_Å": "C 18.14 1.54 3.20; C 17.87 0.74 4.32; C 16.55 0.58 4.75; C 15.50 1.21 4.09; C 15.76 2.02 2.98; C 17.08 2.18 2.53; C 11.80 9.49 2.37; C 11.63 8.09 2.32; C 10.34 7.55 2.28; C 9.21 8.40 2.30; C 9.38 9.81 2.25; C 10.69 10.35 2.28; C 11.05 4.03 3.30; C 11.12 4.86 4.42; C 9.96 5.46 4.92; C 8.73 5.24 4.29; C 8.65 4.41 3.17; C 9.81 3.81 2.68; C 3.72 10.04 2.42; C 2.34 10.29 2.41; C 1.87 11.62 2.41; C 2.78 12.69 2.39; C 4.16 12.44 2.39; C 4.63 11.11 2.43; C 3.47 5.94 3.06; C 3.13 4.99 4.03; C 1.81 4.88 4.48; C 0.82 5.71 3.95; C 1.14 6.65 2.97; C 2.46 6.76 2.53"}}, {"copies": 6, "per_nm²": 3.3, "each_further_copy_eV": {"rev-vdW-DF2": 1.81, "r²SCAN+rVV10": 1.76, "optB88-vdW": 1.6, "RPBE": 3.43, "range": "1.83 eV, 85% of their mean size (0.21 eV without RPBE)", "signs": "agree"}, "mean_of_all_copies_eV": {"rev-vdW-DF2": -0.53, "r²SCAN+rVV10": -0.57, "optB88-vdW": -0.6, "RPBE": 0.69}, "in_rev-vdW-DF2": {"copies_by_their_bonds": {"C to 1 Ti": 2, "no bond to the slab": 1, "C to 1 Si; C to 1 Ti (×2)": 1, "C to 1 Ti; H to 1 Ti": 1, "C to 1 Si (×2); C to 1 Ti": 1}, "bonds_to_the_slab_Å": {"C–Si": "2.00 to 2.06", "C–Ti": "2.37 to 2.67", "H–Ti": "2.13"}, "to_the_nearest_other_copy_Å": "3.19 to 3.34", "mean_bader_charge_e": -0.38, "work_function_eV": 3.33, "largest_move_of_a_slab_atom_Å": 0.21, "structure_Å": "C 2.78 12.43 4.22; C 3.92 12.10 4.95; C 4.78 11.09 4.50; C 4.52 10.43 3.30; C 3.36 10.75 2.57; C 2.48 11.73 3.04; C 4.66 2.01 3.82; C 4.86 0.64 3.62; C 3.91 -0.12 2.93; C 2.73 0.49 2.49; C 2.54 1.87 2.68; C 3.52 2.63 3.33; C 9.78 4.10 2.43; C 9.03 2.95 2.17; C 7.55 3.08 2.02; C 6.98 4.34 2.53; C 7.76 5.45 2.64; C 9.18 5.36 2.44; C -5.72 9.23 3.12; C -5.56 9.99 4.28; C -4.32 10.03 4.92; C -3.23 9.31 4.40; C -3.38 8.57 3.23; C -4.62 8.54 2.59; C 2.62 6.09 2.52; C 2.78 7.42 2.91; C 1.71 8.10 3.51; C 0.49 7.45 3.69; C 0.32 6.13 3.28; C 1.38 5.45 2.68; C 13.97 0.25 1.88; C 12.47 0.52 1.84; C 12.23 1.98 1.97; C 13.15 2.82 2.53; C 14.32 2.30 3.18; C 14.67 1.01 2.92"}}], "denser_layers": "With 7 copies PET-MAD's relaxations left no such layer: a copy rose out of contact with the slab (28 starts); two copies came within bonding distance (4 starts). DFT didn't try that count. Beyond 5 in the cell further copies are unbound against C6H6(g) in every method, so those rows are forced packings. A real layer may saturate well before that.", "lower_structures": ["In rev-vdW-DF2, with 6 in the cell, a start in which a copy rose out of contact with the slab ended 0.51 eV a cell lower, so that layer is at best metastable."], "whether_the_methods_agree_on_further_copies": {"margin_eV": 0.05, "on_each_member's_sign": {"agree": 2, "disagree": 3, "too_close_to_tell": 1}, "on_each_pair's_order": {"agree": 12, "disagree": 0, "too_close_to_tell": 3}}, "run_times": ["a search for a fragment's layers with the learned potential PET-MAD (216 atoms): 5,800 s on 16 vCPUs (AMD EPYC).", "anneals by molecular dynamics, and relaxations with a learned potential, and not DFT, 6 runs (132 to 192 atoms): 115 to 153 s each on one shared H100.", "relaxations with a learned potential, and not DFT, 6 runs (132 to 192 atoms): 2 to 4 s each on one shared H100.", "rev-vdW-DF2 relaxation of a slab in our DFT code, 27 runs (120 to 192 atoms): 74 to 3,445 s each on 16 vCPUs (AMD EPYC, Intel Xeon).", "rev-vdW-DF2 single point on a slab in our DFT code, with a search for lower electronic states, 7 runs (120 to 180 atoms): 76 to 1,189 s each on 16 vCPUs (AMD EPYC, Intel Xeon).", "r²SCAN+rVV10 single point on a slab in our DFT code, with a search for lower electronic states, 7 runs (120 to 192 atoms): 217 to 1,114 s each on 16 vCPUs (AMD EPYC, Intel Xeon).", "optB88-vdW single point on a slab in our DFT code, with a search for lower electronic states, 7 runs (120 to 192 atoms): 115 to 274 s each on 16 vCPUs (AMD EPYC, Intel Xeon).", "RPBE single point on a slab in our DFT code, with a search for lower electronic states, 7 runs (120 to 192 atoms): 71 to 221 s each on 16 vCPUs (AMD EPYC, Intel Xeon).", "a run of our DFT code that needed more memory (192 atoms): 607 s on 16 vCPUs (Intel Xeon).", "rev-vdW-DF2 single point on a slab in our DFT code, with a search for lower electronic states (192 atoms): 377 s on 32 vCPUs (AMD EPYC)."]}